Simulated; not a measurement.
{"formula": "InMoSbO6", "space_group": "P4_2nm", "property": "refractive index and optical absorption", "method": {"name": "r²SCAN by independent particles, moved to HSE06's gap, without excitons, local fields, phonons or spin–orbit coupling", "program": "dft", "known_error": "We have no test on magnets, and in our tests on 54 other crystals with direct gaps over 1.2 eV, it missed the refractive index measured below the gap by 3% on average."}, "notes": ["Spin–orbit coupling, which is left out, may change the gap and this spectrum.", "The onsets share the error of HSE06's gap. In our one test on a magnet of a 4d or 5d metal HSE06's gap was about 2 eV wider than the measured one, and in 44 magnetic insulators of 3d metals it missed by 0.7 eV on average.", "The remaining notes are on the crystal's structure and ground state.", "r²SCAN can choose the wrong magnetic order, or give one to a crystal that really has none."], "caution": "Some of these results are doubtful; see the notes after them.", "structure": {"cell": {"a": 4.741, "c": 9.609}, "sites": [["In", "2a", 0, 0, 0], ["Mo", "2a", 0, 0, 0.3323], ["Sb", "2a", 0, 0, 0.6665], ["O", "4c", 0.1843, 0.1843, 0.5017], ["O", "4c", 0.2004, 0.2004, 0.8227], ["O", "4c", 0.2033, 0.2033, 0.1733]], "relaxed_in": "r²SCAN", "starting_structure": "a calculated one from the Alexandria database"}, "values": {"refractive_index_at_long_wavelengths": 2.2, "electronic_permittivity": 4.83, "refractive_index_at_589_nm": 2.72, "refractive_index_at_589_nm_by_polarisation": {"across c": 2.7, "along c": 2.77}, "birefringence_at_long_wavelengths": 0.162, "birefringence_at_589_nm": 0.624, "abbe_number": null, "onset_of_direct_absorption_at_1_per_μm_eV": 2.03, "onset_above_band_gap_eV": 0.13, "onset_of_direct_absorption_at_10_per_μm_eV": 2.08, "direct_absorption_at_589_nm_per_μm": 16, "efficiency_of_an_ideal_solar_cell_0.5_μm_thick_by_direct_absorption_percent": 17.0}, "ground_state": {"method": "r²SCAN", "program": "dft", "energy_above_hull_meV_per_atom": 65, "magnetic_order": "antiferromagnetic"}, "notes_on_the_results": {"notes": ["Every transition is moved up by 1.39 eV, which makes the least direct gap 2.03 eV, as in HSE06. The band gap in HSE06 is 1.90 eV, and without phonons nothing is absorbed between the two.", "The transition across r²SCAN's least direct gap is weak: its Kane energy 2|p|²/m is 0.02 eV, as a mean over polarisations (0.01 across c and 0.05 along c). That is summed over the 2 transitions within about 0.03 eV of the lowest. No transition at that point up to 3.0 eV higher has a mean Kane energy of 1 eV. But absorption is strong just above that gap, so the transition across the least direct gap doesn't describe the edge.", "The polarisations' onsets lie close together: their spread, from where one reaches 1 per μm to where all do, is 0.01 eV.", "Up to 9 eV, the mean ε₂, smoothed, has peaks of 2.1 at 2.1 eV, 0.91 at 3.0 eV, 1.8 at 3.6 eV and 4.6 at 6.3 eV.", "Light of 589 nm lies above the direct gap, so the index there is the real part of a complex one, which we haven't tested and which can change fast with the wavelength. The mean index doesn't rise from 656 nm to 486, where it is 2.42 and 2.32, so it has no Abbe number.", "Sunlight (AM1.5G) offers 17.0 mA/cm² above the band gap of 1.90 eV, of which a film 500 nm thick on a mirror, with no reflection at its front, absorbs 11.6 by direct transitions. With only the radiative loss of a perfect absorber with that gap, a film's efficiency would be 17.0%. That is as uncertain as the absorption near the edge.", "The shift exceeds the gap that it corrects, so the strength of the absorption near the edge is uncertain. Where that absorption is strong, the index is uncertain too, even at long wavelengths. In a magnet one shift for all transitions is crude, and those within an ion's own shell, which colour many such crystals, are missing. Its magnetic order, with its orbitals, has less symmetry than the given structure, and so adds to any difference between polarisations. Domains, or warmth, would average that part out. If p, d or f levels of Sb form a band edge, spin–orbit coupling mixes them, which can brighten a weak or forbidden transition, though not one that parity forbids.", "The order of its spins splits polarisations that the given structure makes alike, so the spread of the onsets is unsure, and the birefringence may owe something to that order.", "HSE06 can hold up moments and open a false gap in a compound of a 4d or 5d metal that is really a metal, as many ruthenates and molybdates are.", "The remaining notes are on the crystal's structure and ground state.", "In its magnetic order, a distortion strains the crystal by up to 0.6% and shifts atoms by up to 0.03 Å, which is averaged out in the structure that is given.", "Without a U, the gap in r²SCAN of a compound with moments on an open d shell can be several times too narrow."]}, "run_times": {"this_property": ["HSE06 single point with band energies (36 atoms, 20 k-points, bands at 6 k-points, spin-polarised): 4.1 min on 16 vCPUs (AMD EPYC).", "r²SCAN single point with independent-particle optics, 2 runs (36 atoms, 90 k-points, spin-polarised): 2.4 min (1 k-point for the optics, 65 empty bands) and 43 min (118 empty bands) on 16 vCPUs (AMD EPYC).", "Together these used 13 vCPU-hours."]}}